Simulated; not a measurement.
{"material": "amorphous Zn₄₀Al₃₁Ga₂₉ oxide", "nominal_atomic_percent": {"Al": 13.48, "Ga": 12.61, "O": 56.52, "Zn": 17.39}, "how_its_cells_were_made": "The learned potential PET-MAD-S 1.6 cooled 6 melts of about 100 atoms (starting temperature 3200 to 3500 K) at 69 to 76 K/ps, with its pressure corrected to DFT's, to 45% of their starting temperature, and then to 300 K in a few ps. VASP, in r²SCAN+rVV10 without spin, then relaxed each glass's atoms and volume at 0 K. Springs kept the hot anions from pairing. So fast a quench leaves more disorder than a real glass has, and the composition may really crystallise or unmix.", "cells": 6, "density": {"method": "The volume that VASP's r²SCAN+rVV10 gave after the learned potential's quench.", "known_error": "It was 4% from the measured density (root mean square) in 45 oxide glasses and dense films.", "g_per_cm3": 4.55}, "thermal_conductivity": {"method": "Calculated by the harmonic theory of Allen and Feldman, in r²SCAN+rVV10 without spin, by our plane-wave PAW DFT code. That relaxed each cell's atoms again at its volume, to 0.003 eV/Å, and found its force constants by perturbation theory, at 500 eV and Γ. They were interpolated to 4×4×4 wavevectors, with the long-ranged forces of the Born charges. A mode's diffusivity sums its couplings to the others by the heat flux, and we gave that sum's delta function a Gaussian's standard deviation of 1.2 meV, which is four spacings of the lower half of the modes. The modes have Bose–Einstein statistics, and the structure is frozen at every temperature. Anharmonicity, the long free paths of sound waves, any electrons' heat and a film's interfaces are left out.", "known_error": "It usually reads low, and it failed its check on films. For about 55 bulk oxide glasses at room temperature, it gave a median 0.8 of the measured value, and 0.65 to 1.1 for eight in ten. About a quarter of those were measured as diffusivities, which we multiplied by our own heat capacities. For 19 oxide and nitride films the median was 0.8 too, but that range was 0.5 to 1.6, and it predicted the changes between one laboratory's films no better than assuming none. In–Zn and In–Ga–Zn oxides read 0.45 to 0.75, and no oxide of Hf or Zr could be checked. Other temperatures are nearly unchecked, and the cold values can be much lower still, as Si₃N₄'s was at 100 K.", "numerical_tests": "In tests on three to fourteen oxide cells each, other k-points, a higher cutoff or HSE06 moved the value at 300 K by under 2%. Twice the atoms moved Al₂O₃'s by 2%, and SiO₂'s by −1 ± 8%. VASP's force constants, with our own sum, agreed within 3% in two cells.", "at_300_k_w_per_m_k": 0.812, "its_standard_error_over_the_cells": 0.01, "by_cell_at_300_k_w_per_m_k": {"1": 0.834, "2": 0.871, "3": 0.789, "4": 0.8, "5": 0.769, "6": 0.807}, "thermal_diffusivity_at_300_k_mm2_per_s": 0.322, "by_temperature_w_per_m_k": {"100 K": 0.434, "150 K": 0.584, "200 K": 0.687, "250 K": 0.76, "300 K": 0.812, "400 K": 0.878, "500 K": 0.915, "600 K": 0.938}}, "minimum_thermal_conductivity": {"method": "Cahill and Pohl's formula, for comparison, with the speeds of sound from Voigt's averages of VASP's r²SCAN+rVV10 elastic constants. For those a learned potential proposed how the ions follow a strain.", "known_error": "For about 75 oxides and nitrides, the value at 300 K was a median 1.0 times the measured one, and 0.7 to 1.6 for eight in ten. Such cells' Young's moduli average about a fifth under the measured ones, so the speeds are probably a tenth low.", "longitudinal_and_transverse_speeds_km_per_s": [5.68, 3.01], "at_300_k_w_per_m_k": 1.1, "at_high_temperature_w_per_m_k": 1.2}, "thermodynamics": {"method": "Our harmonic sums over the same r²SCAN+rVV10 modes of our DFT code, at constant volume.", "known_error": "They weren't checked against measurements. They leave out anharmonicity, expansion, the glass transition and the configurational entropy.", "heat_capacity_j_per_g_k": {"100 K": 0.229, "150 K": 0.341, "200 K": 0.431, "250 K": 0.501, "300 K": 0.554, "400 K": 0.625, "500 K": 0.666, "600 K": 0.692}, "vibrational_entropy_at_300_k_j_per_k_and_mole_of_atoms": 19.0, "zero_point_energy_mev_per_atom": 73.3}, "vibrations": {"method": "Our sums over the same harmonic r²SCAN+rVV10 modes and Allen–Feldman diffusivities of our DFT code, with the cells pooled. A participation ratio is 1 where all atoms share a mode's energy equally.", "known_error": "They weren't checked against measurements. In four cells of various glasses, VASP's wavenumbers agreed within about 5 cm⁻¹ (root mean square). So small a cell describes the lowest band poorly, and overstates a localised mode's participation ratio.", "columns": ["per cent of the modes", "their mean diffusivity in mm²/s", "per cent of the conductivity at 300 K", "their mean participation ratio at Γ", "per cent of the infrared intensity at Γ, by the Born charges of every cell"], "by_wavenumber_per_cm": {"0 to 100": [8.6, 0.542, 19.7, 0.24, 1.0], "100 to 200": [19.3, 0.412, 32.4, 0.35, 4.5], "200 to 300": [14.9, 0.335, 19.0, 0.41, 7.9], "300 to 400": [12.4, 0.256, 10.8, 0.38, 10.5], "400 to 500": [11.1, 0.216, 7.0, 0.29, 16.3], "500 to 600": [10.1, 0.186, 4.6, 0.24, 17.5], "600 to 700": [9.5, 0.173, 3.3, 0.2, 18.3], "700 to 800": [8.3, 0.159, 2.1, 0.15, 14.4], "800 to 900": [4.9, 0.159, 1.0, 0.1, 8.1], "900 to 1000": [0.9, 0.045, 0.0, 0.03, 1.4], "1000 to 1100": [0.1, 0.031, 0.0, 0.02, 0.2]}}, "dielectric_response": {"method": "Perturbation theory in r²SCAN+rVV10 by our DFT code, on a shifted 2×2×2 mesh, with the ions' part from the harmonic modes at Γ. One soft mode can dominate that part in a cell, so these are medians over every cell.", "known_error": "These weren't themselves checked against measurements. In 356 oxide cells both constants were a median 2% above those of a method in VASP, whose static constant erred by about 25% against measured oxides. That one was 1.6 to 1.8 times too high for five of nine films with much La or Zr, and only 0.4 to 0.6 of the four highest measured constants, those of Nb₂O₅, SrTa₂O₆, LaLuO₃ and a bismuth borate.", "electronic_dielectric_constant": 3.34, "static_dielectric_constant": 10.4, "mean_born_charges_e": {"Al": 2.72, "Ga": 2.84, "O": -1.92, "Zn": 2.07}}, "run_times": ["r²SCAN+rVV10 relaxation, perturbation theory with a field and Allen–Feldman sums in our DFT code, 6 runs (99 to 101 atoms): 325 to 541 s each on 16 vCPUs (AMD EPYC)."]}